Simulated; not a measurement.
{"formula": "AcCoRhO6", "space_group": "P312", "property": "magnetocrystalline anisotropy and orbital moments", "method": {"name": "r²SCAN with spin–orbit coupling, by second variation with a local stand-in for r²SCAN's exchange–correlation kernel in the spins' response", "program": "dft", "known_error": "On insulators with first-row d³ or high-spin d⁵ ions in our tests, it missed the measured anisotropy by up to 0.35 meV per magnetic atom."}, "notes": ["The finest k-mesh has 2,048 points, with 134 empty bands and a smearing of 0.1 eV.", "The remaining notes are on the crystal's structure and ground state.", "The magnetic orders were compared without spin–orbit coupling, which is strong on Rh, and can change which is lowest.", "r²SCAN+U can choose the wrong magnetic order, or give one to a crystal that really has none."], "caution": "Some of these results are doubtful; see the notes after them.", "structure": {"cell": {"a": 5.053, "c": 5.357}, "sites": [["Co", "1a", 0, 0, 0], ["Rh", "1c", "1/3", "2/3", 0], ["Ac", "1f", "2/3", "1/3", 0.5], ["O", "6l", 0.0412, 0.3262, 0.8021]], "relaxed_in": "r²SCAN+U (U = 2.3 eV on Co)", "starting_structure": "a calculated one from the Alexandria database"}, "values": {"anisotropy_constant_MJ_per_m3": null}, "ground_state": {"method": "r²SCAN+U", "program": "dft", "energy_above_hull_meV_per_atom": 73, "magnetic_order": "antiferromagnetic"}, "notes_on_the_results": {"notes": ["None of the figures below is given as a value, since r²SCAN loses the gap that the crystal has in its ground state.", "Spin–orbit coupling is added to the collinear state by second variation. In r²SCAN the spin moments within atomic spheres are Co ±0.53, Rh ±0.90, O ±0.18 μB. Some of those are much larger than the ground state's, so what follows is for another magnetic state than the ground state's values are. This calculation leaves out the U, so its moments and gap differ from the ground state's. The magnetic atoms are taken to be those of Rh.", "The easy axis comes out as c. Spins at right angles to it, along [1 −1 0], cost 2.66 meV per magnetic atom more, so K = 3.59 MJ/m³, to within about 0.41 from the k-points and their smearing.", "Orbital moments within atomic spheres, in second variation, with the spins along c and then along [1 −1 0], and positive where parallel to the atom's spin: Co 0.057 and 0.028; Rh 0.016 and 0.037; O 0.007 and 0.005 μB.", "In the calculated order, spins are parallel out to 5.05 Å, and opposed in all of the Rh–Rh pairs at 5.36 Å and in all at 7.36 Å. The real crystal's pattern can be another.", "The remaining notes are on the crystal's structure and ground state.", "The crystal has moments on Rh, which has no U, and in our tests on such compounds so narrow a gap in r²SCAN+U was typically a seventh of HSE06's."]}, "run_times": {"this_property": ["r²SCAN single point with force-theorem magnetic anisotropy (18 atoms, 75 k-points, spin-polarised): 85 s on 4 vCPUs (AMD EPYC).", "r²SCAN single point with force-theorem magnetic anisotropy, 2 runs (18 atoms, 256 k-points, spin-polarised): 48 s and 3.2 min (2,048-point k-mesh for the non-self-consistent bands) on 16 vCPUs (AMD EPYC).", "pymatgen, Ewald sums of magnetic dipoles: 1 s on 4 vCPUs (Intel Xeon).", "Together these used 70 vCPU-minutes."]}}